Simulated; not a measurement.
{"material": "amorphous SiO₂/largely crystalline HfO₂ with an oxide layer of 75% Ba and 25% Cs", "family": "dipole layers between amorphous silica and largely crystalline hafnia", "design": {"dopant": "Ba", "codopant": "Cs", "share": 25}, "added_cations_1e14_per_cm2": {"Ba": 5.44, "Cs": 1.81}, "method": "Learned potentials made this structure. NEP89 quenched the two films, and PET-MAD relaxed them, and then, with every mass set to 25 u, melted the middle of the stack at 5000 K, held it at 3200 K for 4.5 ps, cooled it to 1400 K in 9 ps and then to 100 K, and relaxed it. r²SCAN at 500 eV (PAW, Γ point, dipole correction) then relaxed it for up to 12 steps, towards 0.12 eV/Å. Atoms tagged 0 stayed where the potentials put them, and those tagged 2 moved as one body. The undoped stacks' and crystalline oxides' values were calculated beforehand in the DFT code, with the same PAW files. A threshold shift is the vacuum step of a blank, which is the same stack with a layer of HfO₂, less this stack's.", "check_against_measurements": "This method missed its check: for six elements, differences between mean shifts were 0.32 V off, where 0.25 was allowed and predicting no change gives 0.44. That supports a large change's direction, and not its size. The other quantities are unchecked. No measured shift was compared for Ba. No measured shift was compared for Cs.", "limits": "There is no silicon channel, gate metal or fixed charge, and the layer was put at the interface by hand. The potentials have no explicit long-range electrostatics. PET-MAD's energies favour large dipoles more than r²SCAN's do, so it probably exaggerates differences between layers. The slab's free faces can set its gap. The melt's height is fixed by an assumed volume for each oxide, which the added thickness mostly repeats.", "note": "This is one small glass. Its step scatters from glass to glass by 0.6 to 1.2 V, depending on the layer, so only the mean of many is a prediction. A state's shares are as the DFT code divides it among the atoms, and another division would give other shares.", "zero_of_the_shifts": "The blank only adds HfO₂ to HfO₂, which should shift nothing, yet its vacuum step lies 0.26 ± 0.05 V from that of the stack with no layer, for an unknown cause. So the zero of these shifts is unsure by about that much, and those from the blank were mostly more negative than the measured ones.", "threshold_shift_of_all_cells_V": {"mean": -1.542, "standard_error": 0.089, "cells": 127, "mean_from_the_stack_with_no_layer": -1.273}, "r2SCAN": {"vacuum_step_hafnia_less_silica_eV": -0.779, "slab_gap_eV": 3.781, "highest_filled_state_shares": {"O": 0.89, "Si": 0.0, "Hf": 0.06, "Ba": 0.01, "Cs": 0.04}, "lowest_empty_state_shares": {"O": 0.41, "Si": 0.0, "Hf": 0.58, "Ba": 0.0, "Cs": 0.0}, "threshold_shift_V": -0.22, "largest_force_left_eV_per_angstrom": 0.111, "dopants": {"Ba": {"effective_coordination_number": 5.25, "oxygen_bond_angstrom": 2.702, "share_of_its_oxygens_on_Si": 0.52, "share_of_its_oxygens_on_Hf": 0.56}, "Cs": {"effective_coordination_number": 7.73, "oxygen_bond_angstrom": 3.23, "share_of_its_oxygens_on_Si": 0.65, "share_of_its_oxygens_on_Hf": 0.41}}, "Si_O_Si_bridges": 43, "oxygens_on_one_Si": 10, "O_O_bonds": 0}, "structure_from_the_learned_potentials": {"cell_angstrom": [10.5, 10.5, 30.0], "elements": "O O Si Si Si Si O Si O O O Si O O O O O O O O Si Si Si Si O O O O O O O Si O O O O O O Si O Si O O O Si Si Si Si O O Si Si Si O O O Si O O O O O O Si Si Si O O O O O O Hf O O O Hf O Hf O O Hf Hf O Hf O O O O Hf O Hf Hf O O O O O O O O O O O O O O O O Hf O O Hf Hf O Hf O O O O Hf Hf Hf O Hf Hf Hf Hf O O O O O O Hf O O O O Hf Hf O O Hf Ba O Cs O Ba O O Ba O O Ba Cs O Ba Ba", "tags": "010000111110011101010010010000100010011011011011111011111011000100110000112111222221222122211122112221212111111212222112121212211211222112112121111111111111111", "positions_angstrom": [[1.488, 1.186, 6.977], [3.293, 1.337, 9.922], [5.208, 3.607, 6.321], [2.001, 6.512, 8.542], [0.108, 1.765, 7.671], [2.524, 10.424, 6.751], [8.876, 2.911, 11.255], [8.554, 0.753, 14.505], [2.72, 5.506, 12.071], [3.966, 10.438, 12.829], [2.314, 3.498, 10.648], [10.142, 4.735, 7.971], [2.964, 9.984, 8.27], [10.136, 8.688, 10.053], [4.638, 9.702, 10.377], [9.208, 1.02, 12.956], [0.076, 7.246, 5.177], [9.713, 10.479, 15.322], [6.92, 10.474, 6.189], [8.286, 2.167, 15.283], [5.449, 0.636, 6.523], [6.545, 5.991, 6.462], [3.543, 4.35, 11.294], [3.738, 6.014, 6.186], [5.057, 3.62, 7.937], [6.752, 3.868, 9.917], [7.717, 6.801, 5.706], [5.443, 2.107, 5.844], [2.614, 6.814, 5.353], [1.752, 9.341, 5.819], [2.026, 7.299, 9.924], [5.653, 4.68, 9.0], [9.348, 0.839, 7.162], [1.266, 7.563, 7.546], [7.6, 8.987, 11.079], [9.539, 5.99, 7.15], [3.376, 6.123, 7.771], [3.694, 7.898, 12.164], [8.26, 4.259, 10.483], [9.103, 8.836, 6.292], [3.59, 9.449, 11.658], [0.643, 1.881, 9.194], [10.342, 3.314, 7.191], [2.034, 9.61, 11.078], [4.309, 3.39, 14.112], [9.23, 7.217, 6.106], [2.874, 5.88, 15.399], [9.653, 1.502, 11.472], [4.483, 5.009, 10.124], [9.153, 4.385, 9.154], [1.827, 2.003, 10.302], [4.172, 0.146, 9.148], [2.457, 6.964, 12.673], [5.824, 3.117, 14.61], [8.261, 5.53, 11.383], [0.995, 7.57, 12.19], [1.049, 8.335, 10.733], [7.96, 9.428, 8.386], [0.82, 1.575, 11.573], [9.043, 0.519, 10.328], [6.523, 4.466, 5.895], [3.907, 4.44, 5.758], [3.986, 0.092, 6.003], [8.613, 9.443, 9.964], [1.427, 7.761, 5.929], [8.323, 10.082, 6.96], [3.346, 2.22, 14.648], [2.336, 6.985, 14.272], [5.176, 6.732, 5.996], [1.083, 5.178, 8.582], [6.45, 5.825, 8.113], [5.37, 0.556, 8.143], [7.375, 1.526, 20.651], [7.157, 0.459, 18.967], [7.531, 4.285, 23.0], [9.264, 0.879, 21.044], [7.423, 4.166, 15.63], [0.192, 5.912, 18.916], [7.532, 8.066, 24.379], [0.536, 6.819, 22.798], [4.031, 4.291, 23.01], [5.782, 5.402, 23.284], [4.03, 8.069, 24.385], [8.794, 4.136, 17.191], [5.782, 0.157, 23.292], [0.532, 4.29, 23.01], [9.281, 1.52, 24.772], [5.423, 2.775, 20.4], [2.28, 1.525, 24.78], [4.031, 2.821, 24.403], [5.782, 1.522, 24.77], [0.446, 7.091, 20.5], [9.216, 4.591, 19.063], [2.272, 0.275, 21.18], [2.282, 9.217, 24.816], [2.281, 3.969, 24.823], [3.788, 8.589, 19.617], [2.659, 9.933, 16.659], [9.278, 3.965, 24.821], [0.534, 9.544, 23.0], [4.024, 1.572, 22.817], [4.501, 5.816, 19.052], [2.28, 6.775, 24.763], [3.79, 6.676, 16.46], [7.53, 1.567, 22.814], [6.043, 8.137, 20.65], [5.883, 4.325, 17.471], [5.818, 5.598, 21.205], [7.782, 3.297, 19.808], [6.038, 4.408, 19.457], [6.66, 6.175, 15.707], [4.019, 6.82, 22.799], [7.714, 7.023, 20.767], [0.533, 8.067, 24.384], [5.784, 9.213, 24.811], [2.282, 0.163, 23.297], [7.532, 9.54, 22.993], [2.316, 6.126, 21.004], [5.957, 8.484, 17.692], [4.03, 9.544, 23.0], [4.168, 6.944, 20.677], [0.531, 2.82, 24.404], [2.369, 9.783, 18.576], [9.283, 6.77, 24.752], [0.7, 1.626, 20.589], [9.281, 5.401, 23.284], [2.281, 5.407, 23.288], [5.578, 6.538, 17.243], [7.463, 5.955, 19.037], [5.784, 3.967, 24.822], [1.174, 8.341, 19.198], [9.248, 5.566, 21.125], [5.78, 6.773, 24.75], [0.533, 1.572, 22.817], [7.531, 2.818, 24.4], [2.424, 2.803, 20.484], [10.463, 3.09, 19.407], [9.28, 9.21, 24.81], [5.73, 0.311, 21.19], [5.643, 9.587, 19.318], [9.283, 0.157, 23.293], [8.431, 5.02, 14.292], [7.53, 6.814, 22.796], [3.886, 1.526, 20.714], [6.354, 0.876, 12.002], [4.35, 3.468, 12.402], [9.856, 7.325, 16.441], [1.639, 5.16, 16.062], [7.309, 6.96, 13.042], [3.843, 4.887, 14.536], [4.141, 0.531, 18.92], [9.289, 1.344, 17.59], [9.229, 8.186, 20.587], [0.968, 0.678, 18.852], [5.095, 0.622, 15.942], [0.327, 4.066, 13.607], [7.139, 10.497, 14.266], [2.247, 4.469, 18.439], [1.705, 0.173, 14.416]]}, "structure_after_r2SCAN": {"cell_angstrom": [10.5, 10.5, 30.0], "elements": "O O Si Si Si Si O Si O O O Si O O O O O O O O Si Si Si Si O O O O O O O Si O O O O O O Si O Si O O O Si Si Si Si O O Si Si Si O O O Si O O O O O O Si Si Si O O O O O O Hf O O O Hf O Hf O O Hf Hf O Hf O O O O Hf O Hf Hf O O O O O O O O O O O O O O O O Hf O O Hf Hf O Hf O O O O Hf Hf Hf O Hf Hf Hf Hf O O O O O O Hf O O O O Hf Hf O O Hf Ba O Cs O Ba O O Ba O O Ba Cs O Ba Ba", "tags": "010000111110011101010010010000100010011011011011111011111011000100110000112111222221222122211122112221212111111212222112121212211211222112112121111111111111111", "positions_angstrom": [[1.488, 1.186, 6.977], [3.31, 1.351, 9.908], [5.208, 3.607, 6.321], [2.001, 6.512, 8.542], [0.108, 1.765, 7.671], [2.524, 10.424, 6.751], [8.892, 2.964, 11.239], [8.646, 0.857, 14.463], [2.717, 5.54, 12.036], [4.01, 10.484, 12.782], [2.357, 3.533, 10.605], [10.142, 4.735, 7.971], [2.964, 9.984, 8.27], [10.15, 8.73, 10.043], [4.654, 9.697, 10.356], [9.227, 1.061, 12.89], [0.076, 7.246, 5.177], [9.834, 10.602, 15.256], [6.92, 10.474, 6.189], [8.413, 2.296, 15.208], [5.449, 0.636, 6.523], [6.545, 5.991, 6.462], [3.562, 4.404, 11.257], [3.738, 6.014, 6.186], [5.057, 3.62, 7.937], [6.74, 3.838, 9.9], [7.717, 6.801, 5.706], [5.443, 2.107, 5.844], [2.614, 6.814, 5.353], [1.752, 9.341, 5.819], [2.036, 7.325, 9.907], [5.653, 4.68, 9.0], [9.348, 0.839, 7.162], [1.266, 7.563, 7.546], [7.632, 9.092, 11.09], [9.539, 5.99, 7.15], [3.376, 6.123, 7.771], [3.705, 7.932, 12.143], [8.237, 4.284, 10.463], [9.103, 8.836, 6.292], [3.612, 9.477, 11.638], [0.67, 1.914, 9.179], [10.342, 3.314, 7.191], [2.055, 9.642, 11.061], [4.475, 3.524, 14.03], [9.23, 7.217, 6.106], [3.057, 5.969, 15.334], [9.682, 1.56, 11.425], [4.489, 5.074, 10.088], [9.135, 4.394, 9.135], [1.856, 2.039, 10.28], [4.172, 0.146, 9.148], [2.468, 6.999, 12.646], [6.009, 3.294, 14.472], [8.177, 5.583, 11.312], [1.005, 7.603, 12.168], [1.066, 8.372, 10.716], [7.96, 9.428, 8.386], [0.85, 1.626, 11.55], [9.086, 0.58, 10.264], [6.523, 4.466, 5.895], [3.907, 4.44, 5.758], [3.986, 0.092, 6.003], [8.637, 9.502, 9.951], [1.427, 7.761, 5.929], [8.323, 10.082, 6.96], [3.538, 2.361, 14.615], [2.371, 7.021, 14.243], [5.176, 6.732, 5.996], [1.083, 5.178, 8.582], [6.45, 5.825, 8.113], [5.37, 0.556, 8.143], [7.594, 1.784, 20.515], [7.358, 0.72, 18.826], [7.766, 4.55, 22.861], [9.484, 1.135, 20.895], [7.602, 4.332, 15.541], [0.422, 6.153, 18.774], [7.767, 8.331, 24.24], [0.771, 7.084, 22.658], [4.266, 4.556, 22.87], [6.017, 5.666, 23.144], [4.264, 8.334, 24.246], [8.999, 4.302, 17.07], [6.017, 0.422, 23.152], [0.766, 4.555, 22.87], [9.516, 1.785, 24.632], [5.641, 3.02, 20.233], [2.515, 1.79, 24.64], [4.266, 3.086, 24.264], [6.016, 1.787, 24.63], [0.665, 7.325, 20.367], [9.452, 4.828, 18.919], [2.507, 0.509, 21.032], [2.516, 9.482, 24.677], [2.516, 4.234, 24.683], [4.014, 8.853, 19.534], [2.869, 10.123, 16.577], [9.513, 4.23, 24.682], [0.769, 9.809, 22.86], [4.259, 1.837, 22.677], [4.756, 6.093, 18.914], [2.515, 7.04, 24.623], [3.982, 6.844, 16.321], [7.765, 1.832, 22.675], [6.288, 8.384, 20.504], [6.09, 4.544, 17.341], [6.058, 5.842, 21.061], [8.017, 3.56, 19.708], [6.281, 4.654, 19.32], [6.845, 6.359, 15.582], [4.254, 7.085, 22.66], [7.951, 7.264, 20.62], [0.768, 8.332, 24.245], [6.018, 9.478, 24.672], [2.516, 0.428, 23.158], [7.766, 9.805, 22.854], [2.555, 6.38, 20.855], [6.126, 8.741, 17.541], [4.264, 9.809, 22.86], [4.413, 7.2, 20.551], [0.766, 3.085, 24.264], [2.585, 10.024, 18.493], [9.517, 7.035, 24.612], [0.929, 1.872, 20.464], [9.516, 5.666, 23.144], [2.516, 5.672, 23.149], [5.776, 6.782, 17.113], [7.699, 6.204, 18.873], [6.019, 4.232, 24.683], [1.389, 8.583, 19.078], [9.481, 5.816, 20.976], [6.014, 7.038, 24.61], [0.768, 1.837, 22.677], [7.766, 3.083, 24.26], [2.649, 3.04, 20.412], [10.7, 3.342, 19.29], [9.515, 9.475, 24.67], [5.956, 0.561, 21.05], [5.864, 9.827, 19.192], [9.518, 0.422, 23.153], [8.661, 5.155, 14.228], [7.764, 7.079, 22.656], [4.12, 1.767, 20.587], [6.386, 0.978, 12.013], [4.42, 3.538, 12.33], [10.149, 7.474, 16.245], [1.895, 5.172, 16.039], [7.476, 7.104, 13.036], [4.033, 5.039, 14.417], [4.367, 0.78, 18.779], [9.519, 1.539, 17.494], [9.458, 8.431, 20.46], [1.202, 0.941, 18.723], [5.292, 0.84, 15.979], [0.494, 4.006, 13.704], [7.22, 10.616, 14.265], [2.512, 4.709, 18.439], [1.87, 0.32, 14.402]]}, "run_times": ["melt and quench of 2 cells with the learned potential PET-MAD, 64 runs (159 atoms): 1,975 to 6,452 s each on 4 vCPUs (AMD EPYC, Intel Xeon).", "r²SCAN relaxation, 127 runs (159 atoms): 155 to 1,009 s each on 16 vCPUs (AMD EPYC, Intel Xeon).", "HSE06 single point, 4 runs (159 atoms): 439 to 896 s each on 16 vCPUs (AMD EPYC, Intel Xeon).", "r²SCAN relaxation (159 atoms): 468 s on 16 vCPUs (AMD EPYC)."]}